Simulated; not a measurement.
{"material": "amorphous In₁₉Te₈₁", "nominal_atomic_percent": {"In": 19.0, "Te": 81.0}, "how_its_cells_were_made": "A learned potential (a NEP) cooled 6 melts of about 100 atoms (starting temperature 1200 K) at 0.7 K/ps, under 0.3 GPa, and another, PET-MAD, annealed them. VASP, in r²SCAN+rVV10 without spin, then relaxed each glass's atoms and volume at 0 K. The melts were cooled under a load, which was chosen to bring six trial glasses near their measured densities. So fast a quench leaves more disorder than a real glass has, and the composition may really crystallise or unmix.", "cells": 6, "density": {"method": "The volume that VASP's r²SCAN+rVV10 gave after the learned potential's quench.", "known_error": "It was about 4% under the measured density in 32 chalcogenide glasses and films.", "g_per_cm3": 5.75}, "thermal_conductivity": {"method": "Calculated by the harmonic theory of Allen and Feldman, in r²SCAN+rVV10 without spin, by our plane-wave PAW DFT code. That relaxed each cell's atoms again at its volume, to 0.003 eV/Å, and found its force constants by perturbation theory, at 300 eV and Γ. They were interpolated to 4×4×4 wavevectors, with the long-ranged forces of the Born charges. Those forces are left out in cells 1, 2, 3, 4 and 6, and the levels there are smeared by 0.05 eV. A mode's diffusivity sums its couplings to the others by the heat flux, and we gave that sum's delta function a Gaussian's standard deviation of 0.25 to 0.27 meV, which is four spacings of the lower half of the modes. The modes have Bose–Einstein statistics, and the structure is frozen at every temperature. Anharmonicity, the long free paths of sound waves, any electrons' heat and a film's interfaces are left out.", "known_error": "It usually reads low, and it failed its check on changes. For about 35 chalcogenide glasses and films at room temperature, it gave a median of about 0.75 of the measured value, and 0.6 to 1.15 for eight in ten. Most bulk selenides read about 0.7, as did Ge₂Sb₂Te₅, the best-measured film, while one laboratory's films and two Te-rich glasses mostly read high. It followed the changes among bulk Ge–Ga–Se glasses, but among like tellurides it did worse than assuming none. Other temperatures are unchecked, and many such glasses soften or crystallise below 600 K.", "numerical_tests": "In tests on about ten chalcogenide cells, another k-point moved the value at 300 K by up to 4%, and the recommended 500 eV by about 1% at most. Leaving out the Born charges' forces lowered it by 2 to 6%. VASP's force constants, with our own sum, gave 7% more in one cell. Twice the atoms moved GeSe₂'s by −1 ± 3%.", "cautions": ["Some of these results are doubtful; see the notes after them."], "at_300_k_w_per_m_k": 0.135, "its_standard_error_over_the_cells": 0.001, "by_cell_at_300_k_w_per_m_k": {"1": 0.136, "2": 0.136, "3": 0.131, "4": 0.136, "5": 0.14, "6": 0.13}, "thermal_diffusivity_at_300_k_mm2_per_s": 0.12, "by_temperature_w_per_m_k": {"100 K": 0.127, "150 K": 0.132, "200 K": 0.133, "250 K": 0.134, "300 K": 0.135, "400 K": 0.135, "500 K": 0.135, "600 K": 0.136}, "notes_on_the_results": {"cautions": ["In cells 1, 2, 4 and 6, some interpolated modes away from Γ are imaginary, and are left out.", "Cell 3: Its response to a field was very uneven, or off by over 10% by the program's estimate, so it was run again without the field."]}}, "minimum_thermal_conductivity": {"method": "Cahill and Pohl's formula, for comparison, with the speeds of sound from Voigt's averages of VASP's r²SCAN+rVV10 elastic constants. For those a learned potential proposed how the ions follow a strain.", "known_error": "It reads high. For about 35 chalcogenides, the value at 300 K was a median 1.3 times the measured one, and 1.1 to 2.1 for eight in ten. Such cells' Young's moduli average about 14% under the measured ones, so the speeds are probably a little low.", "longitudinal_and_transverse_speeds_km_per_s": [2.26, 1.21], "at_300_k_w_per_m_k": 0.24, "at_high_temperature_w_per_m_k": 0.24}, "thermodynamics": {"method": "Our harmonic sums over the same r²SCAN+rVV10 modes of our DFT code, at constant volume.", "known_error": "They weren't checked against measurements. They leave out anharmonicity, expansion, the glass transition and the configurational entropy.", "heat_capacity_j_per_g_k": {"100 K": 0.169, "150 K": 0.184, "200 K": 0.19, "250 K": 0.194, "300 K": 0.195, "400 K": 0.197, "500 K": 0.198, "600 K": 0.198}, "vibrational_entropy_at_300_k_j_per_k_and_mole_of_atoms": 50.7, "zero_point_energy_mev_per_atom": 16.9}, "vibrations": {"method": "Our sums over the same harmonic r²SCAN+rVV10 modes and Allen–Feldman diffusivities of our DFT code, with the cells pooled. A participation ratio is 1 where all atoms share a mode's energy equally.", "known_error": "They weren't checked against measurements. In four cells of various glasses, VASP's wavenumbers agreed within about 5 cm⁻¹ (root mean square). So small a cell describes the lowest band poorly, and overstates a localised mode's participation ratio.", "columns": ["per cent of the modes", "their mean diffusivity in mm²/s", "per cent of the conductivity at 300 K", "their mean participation ratio at Γ", "per cent of the infrared intensity at Γ, by the Born charges of cell 5"], "by_wavenumber_per_cm": {"0 to 20": [3.9, 0.441, 14.5, 0.43, 1.5], "20 to 40": [13.9, 0.251, 29.5, 0.51, 4.9], "40 to 60": [17.7, 0.173, 25.9, 0.5, 10.1], "60 to 80": [14.3, 0.115, 13.9, 0.41, 14.2], "80 to 100": [8.6, 0.058, 4.2, 0.22, 15.2], "100 to 120": [10.0, 0.053, 4.4, 0.24, 19.1], "120 to 140": [8.8, 0.043, 3.1, 0.22, 13.2], "140 to 160": [10.8, 0.033, 2.9, 0.21, 12.1], "160 to 180": [9.8, 0.02, 1.6, 0.14, 8.2], "180 to 200": [2.2, 0.005, 0.1, 0.06, 1.4]}}, "run_times": ["r²SCAN+rVV10 relaxation, perturbation theory and Allen–Feldman sums in our DFT code, 5 runs (97 to 104 atoms): 2,919 to 4,176 s each on 16 vCPUs (AMD EPYC).", "r²SCAN+rVV10 relaxation, perturbation theory with a field and Allen–Feldman sums in our DFT code, 2 runs (103 atoms): 3,492 to 4,243 s each on 16 vCPUs (AMD EPYC)."]}